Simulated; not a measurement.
{"formula": "KLi2SbI6", "space_group": "R-3", "property": "Mössbauer parameters", "of": {"nucleus": "121Sb"}, "method": {"name": "r²SCAN+rVV10", "program": "dft", "known_error": "In our tests its isomer shifts missed 16 measured ones by 0.5 mm/s on average, and its quadrupole couplings missed 83 measured ones of various elements, three of them Sb's, by 10% in the median."}, "notes": ["The parameters are for atoms at rest. Velocities are for the γ ray of 37.13 keV. The coupling is eQVzz, for the ground level's tabulated quadrupole moment Q of −543 mb (Stone, IAEA, INDC(NDS)-0833, 2021).", "The isomer shift is against InSb, from the density at the nucleus by a straight line that is fitted to the measured shifts of 16 sites. In our tests that line put InSb itself at +0.47 mm/s, and not at zero. How well it ranks similar crystals hasn't been tested.", "Spin–orbit coupling is left out, which can move the gradients at and beside Sb and I. In our tests it moved some heavy elements' by next to nothing, and Bi's in Bi₂Se₃ by over half.", "The remaining notes are on the crystal's structure and ground state.", "The gap of a halide in r²SCAN+rVV10 is typically 25 to 35% too narrow, by our tests.", "With spin–orbit coupling a gap in r²SCAN+rVV10 is usually too narrow, so it needn't be nearer the real one than the gap without."], "structure": {"cell": {"a": 7.444, "c": 24.373}, "sites": [["K", "3a", 0, 0, 0], ["Li", "6c", 0, 0, 0.1676], ["Sb", "3b", 0, 0, 0.5], ["I", "18f", -0.003, 0.3241, 0.7632]], "relaxed_in": "r²SCAN+rVV10", "starting_structure": "a calculated one from the Alexandria database"}, "values": {"sites": {"Sb": {"isomer_shift_mm_per_s": -8.63, "quadrupole_coupling_mm_per_s": 0.18, "Vzz_1e21_V_per_m2": -0.42, "asymmetry": 0, "Vzz_axis": "along c"}}}, "ground_state": {"method": "r²SCAN+rVV10", "program": "dft", "energy_above_hull_meV_per_atom": 26, "magnetic_order": "none"}, "notes_on_the_results": {"notes": ["By Löwdin's projections, Sb's valence shell holds 1.98 s and 2.39 p electrons, of which the p orbital along the axis of Vzz holds 0.80 electrons, and the two across it 0.80 each on average. These counts move charge from anions to cations, so they compare only between sites with like neighbours, and to about 0.03 electron. In our tests an imbalance of under 0.2 electron followed the gradient poorly. In a few test crystals an s electron was worth about −19 mm/s of shift, and a p electron +1."]}, "run_times": {"this_property": ["r²SCAN+rVV10 single point with electric field gradients (10 atoms, 100 k-points): 33 s on 4 vCPUs (Intel Xeon).", "r²SCAN+rVV10 single point (10 atoms, 100 k-points): 39 s on 4 vCPUs (Intel Xeon).", "Together these used 4.8 vCPU-minutes."]}}